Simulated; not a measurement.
{"formula": "AgGa2", "space_group": "I4/mcm", "property": "electric field gradients and quadrupole couplings", "method": {"name": "r²SCAN", "program": "dft", "known_error": "In our tests on 74 crystals, 83 quadrupole couplings of various elements lay typically 10% from the measured ones, and within 25% four times in five, though small ones can be far off."}, "notes": ["The gradients are for atoms at rest. Vzz is the tensor's principal value of largest size. A coupling is the size of eQVzz/h, for the isotope's tabulated quadrupole moment Q (Stone, IAEA, INDC(NDS)-0833, 2021)."], "caution": "Some of these results are doubtful; see the notes after them.", "structure": {"cell": {"a": 6.319, "c": 5.41}, "sites": [["Ag", "4a", 0, 0, 0.25], ["Ga", "8h", 0.1441, 0.6441, 0]], "relaxed_in": "r²SCAN", "starting_structure": "a guess, made by putting other elements into another crystal's structure, and relaxing or resizing it with learned potentials"}, "values": {"sites": {"Ag": {"Vzz_1e21_V_per_m2": -3.5, "asymmetry": 0.0}, "Ga": {"Vzz_1e21_V_per_m2": 4.2, "asymmetry": 0.29, "Vzz_axis": "along c", "isotope": "69Ga", "quadrupole_coupling_size_MHz": 17.4, "highest_NQR_line_MHz": 8.8}}}, "ground_state": {"method": "r²SCAN", "program": "dft", "energy_above_hull_meV_per_atom": 114, "magnetic_order": "none"}, "notes_on_the_results": {"notes": ["By Löwdin's projections, Ga's p orbital along the axis of Vzz holds 0.59 electrons, and the two across it 0.71 each on average. These counts move charge from anions to cations, so they compare only between sites with like neighbours, and to about 0.03 electron. In our tests an imbalance of under 0.2 electron followed the gradient poorly.", "At Ag, a coarser mesh of k-points may change the gradient by up to a quarter, or by 0.04 × 10²¹ V/m² where it is small.", "The remaining notes are on the crystal's structure and ground state.", "Another structure of this formula, one built by analogy with a form of CuGa₂, in space group P4/mmm, lies 60 meV per atom below the crystal."]}, "run_times": {"this_property": ["r²SCAN single point with electric field gradients (6 atoms, 16×16×16 k-mesh): 10 s on 16 vCPUs (Intel Xeon).", "r²SCAN single point with electric field gradients (6 atoms, 12×12×12 k-mesh): 15 s on 4 vCPUs (Intel Xeon).", "r²SCAN single point (6 atoms, 768 k-points): 19 s on 4 vCPUs (Intel Xeon).", "Together these used 4.9 vCPU-minutes."]}}